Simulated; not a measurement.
{"formula": "Ba6BiSb2I3", "space_group": "C2/m", "property": "relaxed structure and formation energy", "method": {"name": "r²SCAN+rVV10", "program": "dft"}, "notes": ["A learned potential took the relaxation's first steps, and DFT finished it. No distortion of lower symmetry was looked for, except any that an order of spins or orbitals brings, so the crystal may be unstable against one.", "The values with spin–orbit coupling rest on a further run, with no atom moved. All the others leave it out.", "The hull is built from a list of measured and predicted phases of these elements, in the same method. Most of those were relaxed by a learned potential and then loosely by DFT, which in a few left the potential's cell as it was.", "Without spin–orbit coupling, which lowers free atoms of Tl, Pb, Bi and Po, the cohesive energy is too high.", "A label such as Ba1 counts that element's sites, in the structure's order.", "Our list of phases has no other structure of this formula, so none was compared.", "Its two gaps alone don't show whether spin–orbit coupling has inverted the bands.", "Without spin–orbit coupling, the gap in r²SCAN+rVV10 of a compound of Pb, Bi or Po can be far wider than the real one, as it is in PbTe and Bi₂Te₃.", "With spin–orbit coupling a gap in r²SCAN+rVV10 is usually too narrow, unless the bands are inverted, so it needn't be nearer the real one than the gap without."], "structure": {"cell": {"a": 21.942, "b": 5.07, "c": 10.054, "beta": 102.57}, "sites": [["Ba", "4i", 0.1611, 0, 0.1019], ["Ba", "4i", 0.1736, 0, 0.5661], ["Ba", "4i", 0.4927, 0, 0.764], ["Bi", "2a", 0, 0, 0], ["Sb", "4i", 0.3331, 0, 0.6661], ["I", "2c", 0, 0, 0.5], ["I", "4i", 0.3336, 0, 0.1669]], "relaxed_in": "r²SCAN+rVV10", "before_relaxation": {"source": "a calculated one from the Alexandria database", "space_group": "C2/m", "cell": {"a": 22.363, "b": 5.092, "c": 10.287, "beta": 103.53}, "sites": [["Ba", "4i", 0.161, 0, 0.1052], ["Ba", "4i", 0.1748, 0, 0.5648], ["Ba", "4i", 0.4917, 0, 0.7631], ["Bi", "2a", 0, 0, 0], ["Sb", "4i", 0.3334, 0, 0.6655], ["I", "2c", 0, 0, 0.5], ["I", "4i", 0.3335, 0, 0.1666]]}}, "values": {"formation_energy_eV_per_atom": -1.64, "energy_above_hull_meV_per_atom": 0, "cohesive_energy_eV_per_atom": 3.79, "band_gap_eV": 1.05, "gap_is_direct": false, "least_direct_gap_eV": 1.07, "density_g_per_cm3": 5.04, "volume_Å3_per_atom": 45.49, "magnetic_order": "none", "formation_energy_with_spin_orbit_eV_per_atom": -1.632, "band_gap_with_spin_orbit_eV": 0.74, "least_direct_gap_with_spin_orbit_eV": 0.79, "dimensions_of_bonding": 3, "is_polar": false, "nearest_neighbours_Å": {"Ba–Sb": 3.42, "Ba–Bi": 3.45, "Ba–I": 3.7}, "neighbours": {"Ba1": "2 Sb at 3.43 Å, 1 Bi at 3.46 Å and 3 I (1 at 3.70 and 2 at 3.73 Å)", "Ba2": "3 Sb (1 at 3.42 and 2 at 3.43 Å) and 3 I at 3.72 Å", "Ba3": "1 Sb at 3.42 Å, 2 Bi at 3.45 Å and 3 I (2 at 3.70 and 1 at 3.72 Å)", "Bi": "6 Ba (4 at 3.45 and 2 at 3.46 Å) [octahedron, angles 85 to 95°]", "Sb": "6 Ba (2 at 3.42 and 4 at 3.43 Å) [octahedron, angles 85 to 95°]", "I1 and I2": "6 Ba at 3.70 to 3.73 Å [IBa₆ octahedron, angles 86 to 94°]"}, "lowest_mixture_of_other_formulas": [{"formula": "Ba2SbI", "space_group": "R-3m", "share_of_atoms": 0.5, "formation_energy_eV_per_atom": -1.67, "structure_is_from": "OQMD"}, {"formula": "Ba6Bi2SbI3", "space_group": "C2/m", "share_of_atoms": 0.5, "formation_energy_eV_per_atom": -1.611, "structure_is_from": "Alexandria"}], "energy_above_that_mixture_meV_per_atom": 0}, "notes_on_the_results": {"notes": ["Through its 3 I, each Ba shares edges with 3 Ba, and corners with 9 Ba (Ba–I–Ba 86 to 180°). That count leaves out Bi and Sb.", "The formation energy is relative to bcc Ba, rhombohedral Bi, rhombohedral Sb and solid I₂.", "The relaxed crystal is itself among the listed phases, one from Alexandria.", "No moments survive from a start with parallel spins.", "The band gap is indirect, from Γ to the zone-boundary point k = (0.5, 0.5, 0). The least direct gap lies at the zone-boundary point k = (1, 0, 0). Here k is in the reciprocal axes of the conventional cell."], "on_the_method": {"known_error": "On compounds with a large volume per atom in our tests, it missed measured formation enthalpies by 0.06 eV per atom and volumes by 1.7% on average. Its competing phases and elements may have used any of our builds. Put on one zero, their energies agreed within 0.13 meV per atom in nine of ten, but about one magnetic run in fifty ended in another state."}}, "run_times": {"relaxation_and_ground_state": ["The learned potential PET-MAD, first guess at the structure, which DFT may not use (12 atoms): 9 s on 4 vCPUs (AMD EPYC).", "r²SCAN+rVV10 single point (12 atoms, 25 k-points, spin-polarised): 5 s on 16 vCPUs (AMD EPYC).", "r²SCAN+rVV10 single point (12 atoms, 15 k-points): 18 s on 4 vCPUs (Intel Xeon).", "r²SCAN+rVV10 relaxation, 2 runs (12 atoms): 8 s (25 k-points, 6 steps) and 16 s (80 k-points, 2 steps) on 16 vCPUs.", "r²SCAN+rVV10 single point with band energies, 2 runs (12 atoms, 25 k-points): 12 s (bands at 34 k-points) and 40 s (bands at 49 k-points) on 16 vCPUs (Intel Xeon).", "r²SCAN+rVV10+SOC single point with band energies, 2 runs (12 atoms, 15 k-points): 24 s (bands at 11 k-points) and 29 s (with a search for the band edges over many further k-points) on 16 vCPUs (Intel Xeon).", "Together these used 38 vCPU-minutes."]}}